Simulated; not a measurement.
{"formula": "Na2AgAsO4", "space_group": "Pmn2_1", "property": "Bader charges", "method": {"name": "r²SCAN, with Bader's analysis of the density", "program": "our DFT code", "known_error": "In our tests on over 100 crystals, our DFT code's and VASP's mean charges of an element differed by 0.01 e in the median, and by about 0.3 e at most, in perchlorates, where our DFT code's match a calculation with all the electrons."}, "notes": ["A Bader charge is not an oxidation state: in a salt it's usually smaller, and in an alloy it also counts how the atoms share the space.", "Our own script averages the atoms' charges, and gives any maximum of the density on a bond between two like atoms of a non-metal or metalloid to those atoms.", "The remaining notes are on the crystal's structure and ground state.", "r²SCAN puts Cu's and Ag's filled d levels too high, so such a compound's gap is typically 0.8 to 1.5 eV too narrow, and can close."], "values": {"mean_charges_e": {"Na": 0.88, "Ag": 0.62, "As": 2.79, "O": -1.29}, "mean_basin_volumes_Å3": {"Na": 8.8, "Ag": 23.4, "As": 8.0, "O": 17.3}}, "structure": {"cell": {"a": 6.972, "b": 6.019, "c": 5.632}, "sites": [["Na", "4b", 0.2459, 0.1761, 0], ["Ag", "2a", 0, 0.3355, 0.4967], ["As", "2a", 0, 0.6772, 0.0046], ["O", "2a", 0, 0.4088, 0.9147], ["O", "2a", 0, 0.69, 0.3043], ["O", "4b", 0.1972, 0.8121, 0.9]], "relaxed_in": "r²SCAN", "starting_structure": "a calculated one from the Alexandria database"}, "ground_state": {"method": "r²SCAN", "program": "our DFT code", "energy_above_hull_meV_per_atom": 5, "magnetic_order": "none"}, "run_times": {"this_property": ["Our DFT code, r²SCAN single point with Bader charges (16 atoms, 160 k-points): 43 s on 4 vCPUs (Intel Xeon)."]}}